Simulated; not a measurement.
{"fragment": "NH2", "formula": "H2N", "covered_by": "NH*, 4 in the cell, or 4.0 a nm²", "face": "Rh(111)", "about": "Part of a network of reactions for the thermal atomic layer deposition of Rh on itself. The slab was cut from the crystal at rev-vdW-DF2's lattice (a = 3.811 Å), and is 6.6 Å thick, with its lowest 50% of atoms held. In rev-vdW-DF2's tests of this slab with Cl, CO and an adatom, a finer k-mesh than the energies' moved an energy of adsorption by up to 0.01 eV (0.6%), a wider cell (where the site was the same) by 0.04 eV (2.1%), and more held layers by 0.06 eV (3.0%), where the percentages are of those energies' mean size. The clean slab has no moment in rev-vdW-DF2, but r²SCAN+rVV10 has a magnetic state that is 3 meV an atom lower, which isn't used.", "method": "Plane-wave PAW DFT in our DFT code. rev-vdW-DF2 made the structures and vibrations, from starts that learned potentials proposed, and r²SCAN+rVV10, optB88-vdW and RPBE are single points on those structures. optB88-vdW is close kin to rev-vdW-DF2, so their agreement shows little. RPBE has no dispersion, so it binds large fragments too weakly, to the slab and to each other. A star marks what is adsorbed. Energies are electronic, with no zero-point energy unless they say so. PET-MAD ran with D3 dispersion. The slab is Rh64, with its lowest 32 atoms held, in a cell of 1.01 nm² by 22.5 Å, with a dipole correction. Its k-mesh is 2×2 shifted for structures and 3×3 shifted for energies, which are extrapolated from a Gaussian smearing of 0.2 eV. Each energy had a search for lower electronic states. rev-vdW-DF2's also tested for a magnet, and the other methods have spin only where it found one. In a bond or a structure the slab's atoms are marked (s) and the layer's (l), and z is from the slab's highest atom under the layer alone. Atoms count as bonded within 1.22 times the sum of their covalent radii plus 0.1 Å, and hollows of different stacking aren't told apart. Wavenumbers are with the slab held still, so by the reduced mass the stretch of a bond to one of its atoms is too low, by up to about half where that atom is much the lighter. The layer is held still too, so the stretch of a heavy atom's bond to one of its light atoms can be several times too low. The layer's copies are spectators, and whatever the equation names is added to them. Every structure has that same count, which stay whole on the slab but are arranged anew, and its energy is taken against the layer alone, as its own search arranged it, which needn't be the lowest way. What is added can squeeze the spectators into the rest of a small cell, which can cost more than on a wide face at this coverage. Only a metal atom that is added, bare or in a complex, may bond to spectators, and not if one of its ligands is their like. Any other bond to one counts as another species, and so as another step. Whether such a layer would form, or last at a process's temperature, isn't tested here.", "the_layer_alone_in_rev-vdW-DF2": {"copies_by_their_bonds": {"N to 3 Rh": 4}}, "known_errors": ["Against 9 binding energies of H, O and small molecules on Ru, Rh and Ir, derived from measurements, the mean absolute error was 0.33 eV (29% of the mean size) in rev-vdW-DF2, 0.49 (43%) in r²SCAN+rVV10, 0.33 (29%) in optB88-vdW and 0.29 (25%) in RPBE. In rev-vdW-DF2, all of them were too strong. RPBE's error is mostly that of NH₃ and two alkanes, which it binds too weakly or not at all. In rev-vdW-DF2, 7 differences between them of over 0.2 eV (0.61 on average) were 25% off, and 100% had the right sign. So rev-vdW-DF2 missed our pass mark (0.2 eV and 25%, with differences under 50% off and 85% right in sign). Trends between faces are barely tested. No measured case had a halogen, a precursor or a large ligand, or was on Mo or a compound.", "That check is of clean faces. Among spectators only two values were checked, water's binding among O on Ru and CO's barrier to burning among O on Rh (with 0.44 of a layer, against the measured 0.5), and the mean absolute error was 0.18 eV (20% of the mean size) in rev-vdW-DF2, 0.33 (37%) in r²SCAN+rVV10, 0.18 (21%) in optB88-vdW and 0.27 (30%) in RPBE. These are too few for a pass.", "A lower arrangement may exist. A fragment that is no step's reactant has seldom had such a start.", "Of 161 random states and tops on covered faces, a search twice as long from another seed found one lower by over 0.1 eV for 29 (18%), by 1.12 eV at most, and only a higher one for 25. It found one for 1 of the 2 that had none.", "In 14 random cases with no spin in the narrower cells, VASP's r²SCAN+rVV10 gave the saddles' heights over their two ends within 0.008 eV of this program's on average (1.0% of their mean size), and 0.04 eV at worst."], "search": "The learned potential PET-MAD relaxed 56 starts, and then 32 changes to the lowest. Some were set aside, as a spectator broke up (3 starts). Another learned potential relaxed the lowest again. DFT relaxed 4 of the proposed structures.", "reaction": "NH3(g) → NH2* + 0.5 H2(g)", "its_energy_eV": {"covered": {"rev-vdW-DF2": -0.24, "r²SCAN+rVV10": -0.35, "optB88-vdW": -0.24, "RPBE": 0.37, "range": "0.72 eV, 240% of their mean size (0.11 eV without RPBE)", "signs": "differ, but only by RPBE's"}, "clean": {"rev-vdW-DF2": -0.48, "r²SCAN+rVV10": -0.57, "optB88-vdW": -0.48, "RPBE": 0.08}}, "rise_from_the_clean_face_eV": {"rev-vdW-DF2": 0.24, "r²SCAN+rVV10": 0.22, "optB88-vdW": 0.24, "RPBE": 0.29, "range": "0.07 eV, 28% of their mean size (0.02 eV without RPBE)", "signs": "agree"}, "in_rev-vdW-DF2": {"bonded": "N to 2 Rh", "bonded_on_the_clean_face": "N to 2 Rh", "bonds_to_the_slab_Å": {"N1–Rh(s)": [2.07, 2.08]}, "own_bonds_Å": {"N1–H2": 1.02, "N1–H3": 1.02}, "bader_charge_e": -0.25, "bader_charges_e": {"N1": -0.97, "H2": 0.36, "H3": 0.36}, "work_function_eV": {"the_layer_alone": 4.18, "with_it": 3.83}, "wavenumbers_cm-1": "220 309 471 640 668 692 1454 3333 3433", "to_the_nearest_spectators_Å": ["H2–N(l) 2.77", "H3–N(l) 2.85", "N1–N(l) 4.36"], "structure_Å": "N1 0.00 0.00 1.59; H2 -0.72 0.45 2.17; H3 0.70 -0.45 2.18; Rh(s) -0.63 -1.13 -0.03; Rh(s) 0.74 1.10 0.00; N(l) -2.00 2.70 1.20; N(l) 2.04 -2.75 1.17; N(l) -3.37 -2.74 1.15"}, "run_times": ["a search for a fragment's layers with the learned potential PET-MAD (104 atoms): 1,187 s on 16 vCPUs (AMD EPYC).", "anneals by molecular dynamics, and relaxations with a learned potential, and not DFT (72 atoms): 93 s on one shared H100.", "relaxations with a learned potential, and not DFT, 2 runs (72 to 75 atoms): 1 s each on one shared H100.", "rev-vdW-DF2 relaxation of a slab in our DFT code, 8 runs (72 to 75 atoms): 35 to 102 s each on 16 vCPUs (AMD EPYC, Intel Xeon).", "rev-vdW-DF2 single point on a slab in our DFT code, with a search for lower electronic states, 3 runs (72 to 75 atoms): 18 to 403 s each on 16 vCPUs (AMD EPYC, Intel Xeon).", "a search for a fragment's poses with the learned potential PET-MAD (67 atoms): 59 s on 16 vCPUs (AMD EPYC).", "a search for a fragment's poses among spectators with the learned potential PET-MAD (75 atoms): 115 s on 16 vCPUs (AMD EPYC).", "r²SCAN+rVV10 single point on a slab in our DFT code, with a search for lower electronic states, 2 runs (72 to 75 atoms): 89 to 127 s each on 16 vCPUs (AMD EPYC).", "optB88-vdW single point on a slab in our DFT code, with a search for lower electronic states, 2 runs (72 to 75 atoms): 37 to 48 s each on 16 vCPUs (AMD EPYC).", "RPBE single point on a slab in our DFT code, with a search for lower electronic states, 2 runs (72 to 75 atoms): 25 to 77 s each on 16 vCPUs (AMD EPYC, Intel Xeon).", "rev-vdW-DF2 force constants of an adsorbate by finite differences in our DFT code (75 atoms): 227 s on 16 vCPUs (AMD EPYC)."]}